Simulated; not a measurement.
{"formula": "BaGa3", "space_group": "P6_3/mmc", "property": "relaxed structure and formation energy", "method": {"name": "r²SCAN", "program": "dft", "known_error": "On alloys and other crystals with few anions or none in our tests, it missed measured formation enthalpies by 0.05 eV per atom and volumes by 1.5% on average. Its competing phases and elements may have used any of our builds. Put on one zero, their energies agreed within 0.13 meV per atom in nine of ten, but about one magnetic run in fifty ended in another state."}, "notes": ["A learned potential took the relaxation's first steps, and DFT finished it. No distortion of lower symmetry was looked for, except any that an order of spins or orbitals brings, so the crystal may be unstable against one.", "The hull is built from a list of measured and predicted phases of these elements, in the same method. Most of those were relaxed by a learned potential and then loosely by DFT, which in a few left the potential's cell as it was.", "The states at the Fermi level are averaged over about 0.1 eV.", "The formation energy is relative to bcc Ba and α-Ga.", "Our list of phases has no other structure of this formula, so none was compared."], "structure": {"cell": {"a": 7.332, "c": 4.481}, "sites": [["Ba", "2c", "1/3", "2/3", 0.25], ["Ga", "6h", 0.8737, 0.7474, 0.25]], "relaxed_in": "r²SCAN", "before_relaxation": {"source": "a calculated one from the Alexandria database", "space_group": "P6_3/mmc", "cell": {"a": 7.402, "c": 4.467}, "sites": [["Ba", "2c", "1/3", "2/3", 0.25], ["Ga", "6h", 0.8698, 0.7396, 0.25]]}}, "values": {"formation_energy_eV_per_atom": -0.433, "energy_above_hull_meV_per_atom": 101, "cohesive_energy_eV_per_atom": 3.07, "band_gap_eV": 0.0, "states_at_fermi_level_per_eV_per_atom": 0.62, "unenhanced_sommerfeld_coefficient_mJ_per_K2_per_mol_of_atoms": 1.47, "density_g_per_cm3": 5.52, "volume_Å3_per_atom": 26.08, "magnetic_order": "none", "dimensions_of_bonding": 3, "is_polar": false, "nearest_neighbours_Å": {"Ga–Ga": 2.76, "Ba–Ga": 3.45}, "neighbours": {"Ba": "12 Ga (6 at 3.45 and 6 at 3.70 Å)", "Ga": "6 Ga (4 at 2.76 and 2 at 2.78 Å) and 4 Ba (2 at 3.45 and 2 at 3.70 Å)"}, "lowest_mixture_of_other_formulas": [{"formula": "BaGa4", "space_group": "I4/mmm", "share_of_atoms": 0.625, "formation_energy_eV_per_atom": -0.509, "structure_is_from": "the Materials Project"}, {"formula": "BaGa2", "space_group": "P6/mmm", "share_of_atoms": 0.375, "formation_energy_eV_per_atom": -0.577, "structure_is_from": "the Materials Project"}], "energy_above_that_mixture_meV_per_atom": 101}, "notes_on_the_results": {"notes": ["The relaxed crystal is itself among the listed phases, one built by analogy with a form of BaTl₃.", "No moments survive from a start with parallel spins."]}, "run_times": {"relaxation_and_ground_state": ["The learned potential PET-MAD, first guess at the structure, which DFT may not use (8 atoms): 12 s on 4 vCPUs (AMD EPYC).", "r²SCAN single point, 4 runs (8 atoms): from 8 s (200 k-points, light settings) to 15 s (45 k-points, spin-polarised) on 4 vCPUs (AMD EPYC), summing to 46 s.", "r²SCAN relaxation (8 atoms, 225 k-points, 5 steps): 11 s on 4 vCPUs (AMD EPYC).", "r²SCAN relaxation (8 atoms, 539 k-points, 5 steps): 8 s on 16 vCPUs (AMD EPYC).", "r²SCAN single point with band energies (8 atoms, 243 k-points, bands at 116 k-points): 24 s on 4 vCPUs (AMD EPYC).", "Together these used 8.3 vCPU-minutes."]}}